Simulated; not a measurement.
{"material": "amorphous Mg₀.₆Si₀.₄O₁.₀₂N₀.₂₅ on 4H-SiC", "family": "amorphous insulators on GaN and silicon carbide", "design": {"channel": "4H-SiC", "host": "Mg", "guest": "Si", "share": 0.4, "nitrogen": 0.2}, "what": "one periodic stack of amorphous Mg₀.₆Si₀.₄O₁.₀₂N₀.₂₅ and 4H-SiC(0001), with two interfaces", "formula": "Mg32C120H24N16O62Si141", "method": "Quenched from the melt with the learned potential PET-MAD, and partly relaxed in r²SCAN with the channel's inner planes held. The barriers use this stack's line-up, HSE06 edges for the channel, and dielectric-dependent PBE0 edges for the vibrating glass. The channel is two mirrored halves, whose backs are capped with hydrogen and face each other across a gap.", "check_against_measurements": {"summary": "Barriers for holes were compared with 18 photoemission values from three groups, mostly of simple oxides on GaN. A change of insulator within one group's values was 0.63 eV off, against 1.03 eV for predicting no change, but among the metal oxides alone it was hardly better than predicting no change. Barriers for electrons failed the same check (1.6 eV off, no better than no change), and oxynitrides, the interface's own dipole and the other properties are unchecked.", "properties": {"barrier for holes": {"bar": "missed, with an error in a change of 0.63 eV, where 0.5 was allowed and predicting no change gives 1.03", "least_change_taken_as_resolved": "0.65 eV"}}, "failed": {"barrier for electrons": "an error in a change of 1.63 eV, against a bar of 0.50 and 1.60 for predicting no change"}}, "known_limit": "Against 12 measured cases on GaN and SiC, ten of this method's conduction edges were within about 0.8 eV, as often high as low. MgO's was about 3 eV too low, and that of an oxide of Al and Ti 1.5 eV too high. So a change in the barrier for electrons between insulators was no better than predicting none.", "caveats": ["By our own rule, a cell is partly crystallised if its cations' strongest Bragg peak is over half a perfect crystal's. Glassy ones have 0.15 to 0.4 of it, and some lie between.", "The hybrid's gaps of these glasses can miss those of real films by about 2 eV either way. Silica's is 9.9 eV against a measured 8.9 (Afanas'ev and Stesmans, 2000), and MgO's barriers on GaN are 2.3 eV for holes and 0.1 for electrons, against a measured 1.2 and 2.8 (Supardan and colleagues, 2019)."], "why_null": "On GaN, this method put the conduction edge about 3 eV too low for MgO, and 1.5 eV too high for an oxide of Al and Ti, so it gives no barrier for electrons for insulators like those.", "quench_ps": 13.8, "partly_crystallised": false, "strongest_bragg_peak_of_the_cations": 0.215, "barriers_ev": {"electrons": null, "holes": 1.043}, "r2scan_gap_at_one_k_point_ev": 1.343, "largest_force_left_ev_angstrom": 0.061, "structure_from_learned_potential": {"lattice_angstrom": [[9.228, 5.328, 0.0], [-9.228, 5.328, 0.0], [0.0, 0.0, 45.551]], "sites_fractional": [["Si", 0.0077, 0.4988, 0.602], ["Si", 0.1676, 0.8363, 0.6016], ["Si", 0.9974, 0.9981, 0.603], ["Si", 0.1664, 0.3296, 0.6004], ["Si", 0.3361, 0.6702, 0.5988], ["Si", 0.3313, 0.1661, 0.6011], ["Si", 0.5027, 0.4998, 0.5937], ["Si", 0.6618, 0.8335, 0.6051], ["Si", 0.5019, 0.0023, 0.6028], ["Si", 0.67, 0.3301, 0.6006], ["Si", 0.8376, 0.6648, 0.6037], ["Si", 0.8361, 0.1633, 0.6044], ["C", 0.1672, 0.6681, 0.5878], ["C", 0.335, 0.0003, 0.5876], ["C", 0.1645, 0.1649, 0.5874], ["C", 0.3343, 0.4992, 0.587], ["C", 0.5007, 0.8356, 0.5878], ["C", 0.5015, 0.3321, 0.5874], ["C", 0.6704, 0.6677, 0.5893], ["C", 0.8315, 0.9969, 0.589], ["C", 0.6703, 0.1646, 0.588], ["C", 0.8389, 0.4999, 0.5891], ["C", 0.9988, 0.8316, 0.5882], ["C", 0.0005, 0.3311, 0.5882], ["Si", 0.1663, 0.6675, 0.5461], ["Si", 0.3335, 0.9995, 0.5464], ["Si", 0.1651, 0.1655, 0.5462], ["Si", 0.333, 0.4996, 0.545], ["Si", 0.5008, 0.835, 0.5465], ["Si", 0.4999, 0.3322, 0.5454], ["Si", 0.6686, 0.6683, 0.5463], ["Si", 0.8328, 0.9997, 0.5474], ["Si", 0.6677, 0.1657, 0.5467], ["Si", 0.8353, 0.5004, 0.5468], ["Si", 0.9996, 0.8332, 0.5468], ["Si", 0.9988, 0.3319, 0.5465], ["C", 0.1667, 0.5, 0.5326], ["C", 0.3333, 0.8333, 0.5326], ["C", 0.1667, 1.0, 0.5326], ["C", 0.3333, 0.3333, 0.5326], ["C", 0.5, 0.6667, 0.5326], ["C", 0.5, 0.1667, 0.5326], ["C", 0.6667, 0.5, 0.5326], ["C", 0.8333, 0.8333, 0.5326], ["C", 0.6667, 1.0, 0.5326], ["C", 0.8333, 0.3333, 0.5326], ["C", 0.0, 0.6667, 0.5326], ["C", 0.0, 0.1667, 0.5326], ["Si", 0.1667, 0.5, 0.4911], ["Si", 0.3333, 0.8333, 0.4911], ["Si", 0.1667, 1.0, 0.4911], ["Si", 0.3333, 0.3333, 0.4911], ["Si", 0.5, 0.6667, 0.4911], ["Si", 0.5, 0.1667, 0.4911], ["Si", 0.6667, 0.5, 0.4911], ["Si", 0.8333, 0.8333, 0.4911], ["Si", 0.6667, 1.0, 0.4911], ["Si", 0.8333, 0.3333, 0.4911], ["Si", 0.0, 0.6667, 0.4911], ["Si", 0.0, 0.1667, 0.4911], ["C", 0.1667, 0.6667, 0.4772], ["C", 0.3333, 0.0, 0.4772], ["C", 0.1667, 0.1667, 0.4772], ["C", 0.3333, 0.5, 0.4772], ["C", 0.5, 0.8333, 0.4772], ["C", 0.5, 0.3333, 0.4772], ["C", 0.6667, 0.6667, 0.4772], ["C", 0.8333, 0.0, 0.4772], ["C", 0.6667, 0.1667, 0.4772], ["C", 0.8333, 0.5, 0.4772], ["C", 0.0, 0.8333, 0.4772], ["C", 0.0, 0.3333, 0.4772], ["Si", 0.1667, 0.6667, 0.4358], ["Si", 0.3333, 0.0, 0.4358], ["Si", 0.1667, 0.1667, 0.4358], ["Si", 0.3333, 0.5, 0.4358], ["Si", 0.5, 0.8333, 0.4358], ["Si", 0.5, 0.3333, 0.4358], ["Si", 0.6667, 0.6667, 0.4358], ["Si", 0.8333, 0.0, 0.4358], ["Si", 0.6667, 0.1667, 0.4358], ["Si", 0.8333, 0.5, 0.4358], ["Si", 0.0, 0.8333, 0.4358], ["Si", 0.0, 0.3333, 0.4358], ["C", 1.0, 0.5, 0.4221], ["C", 0.1667, 0.8333, 0.4221], ["C", 0.0, 0.0, 0.4221], ["C", 0.1667, 0.3333, 0.4221], ["C", 0.3333, 0.6667, 0.4221], ["C", 0.3333, 0.1667, 0.4221], ["C", 0.5, 0.5, 0.4221], ["C", 0.6667, 0.8333, 0.4221], ["C", 0.5, 1.0, 0.4221], ["C", 0.6667, 0.3333, 0.4221], ["C", 0.8333, 0.6667, 0.4221], ["C", 0.8333, 0.1667, 0.4221], ["Si", 1.0, 0.5, 0.3805], ["Si", 0.1667, 0.8333, 0.3805], ["Si", 0.0, 0.0, 0.3805], ["Si", 0.1667, 0.3333, 0.3805], ["Si", 0.3333, 0.6667, 0.3805], ["Si", 0.3333, 0.1667, 0.3805], ["Si", 0.5, 0.5, 0.3805], ["Si", 0.6667, 0.8333, 0.3805], ["Si", 0.5, 1.0, 0.3805], ["Si", 0.6667, 0.3333, 0.3805], ["Si", 0.8333, 0.6667, 0.3805], ["Si", 0.8333, 0.1667, 0.3805], ["C", 0.1667, 0.6667, 0.3667], ["C", 0.3333, 0.0, 0.3667], ["C", 0.1667, 0.1667, 0.3667], ["C", 0.3333, 0.5, 0.3667], ["C", 0.5, 0.8333, 0.3667], ["C", 0.5, 0.3333, 0.3667], ["C", 0.6667, 0.6667, 0.3667], ["C", 0.8333, 0.0, 0.3667], ["C", 0.6667, 0.1667, 0.3667], ["C", 0.8333, 0.5, 0.3667], ["C", 0.0, 0.8333, 0.3667], ["C", 0.0, 0.3333, 0.3667], ["H", 0.1667, 0.6667, 0.3432], ["H", 0.3333, 0.0, 0.3432], ["H", 0.1667, 0.1667, 0.3432], ["H", 0.3333, 0.5, 0.3432], ["H", 0.5, 0.8333, 0.3432], ["H", 0.5, 0.3333, 0.3432], ["H", 0.6667, 0.6667, 0.3432], ["H", 0.8333, 0.0, 0.3432], ["H", 0.6667, 0.1667, 0.3432], ["H", 0.8333, 0.5, 0.3432], ["H", 0.0, 0.8333, 0.3432], ["H", 0.0, 0.3333, 0.3432], ["Si", 0.0028, 0.5066, 0.0], ["Si", 0.1692, 0.842, 0.9979], ["Si", 0.0043, 0.0099, 0.9998], ["Si", 0.1636, 0.3358, 0.9998], ["Si", 0.3375, 0.676, 0.9989], ["Si", 0.3367, 0.1718, 0.0014], ["Si", 0.4943, 0.502, 0.0032], ["Si", 0.669, 0.8401, 0.0018], ["Si", 0.4974, 0.0047, 0.9998], ["Si", 0.6653, 0.344, 0.0009], ["Si", 0.8306, 0.6739, 0.9993], ["Si", 0.8294, 0.1722, 0.9982], ["C", 0.1695, 0.6743, 0.0129], ["C", 0.3333, 0.0035, 0.0144], ["C", 0.17, 0.1729, 0.0141], ["C", 0.3295, 0.5056, 0.014], ["C", 0.5026, 0.841, 0.0135], ["C", 0.4997, 0.3381, 0.016], ["C", 0.6655, 0.6708, 0.0141], ["C", 0.835, 0.008, 0.0133], ["C", 0.6644, 0.1732, 0.0123], ["C", 0.8347, 0.5081, 0.0128], ["C", 0.9991, 0.8375, 0.0124], ["C", 0.9962, 0.3358, 0.0135], ["Si", 0.1674, 0.6682, 0.0547], ["Si", 0.3331, 0.0001, 0.0555], ["Si", 0.1673, 0.1677, 0.0554], ["Si", 0.3319, 0.5008, 0.0554], ["Si", 0.4999, 0.8345, 0.0554], ["Si", 0.4997, 0.3334, 0.0564], ["Si", 0.6671, 0.6675, 0.0558], ["Si", 0.834, 0.0021, 0.0552], ["Si", 0.6663, 0.1677, 0.0549], ["Si", 0.8339, 0.5019, 0.0551], ["Si", 0.0, 0.8337, 0.0547], ["Si", 0.9991, 0.3333, 0.055], ["C", 0.1667, 0.5, 0.069], ["C", 0.3333, 0.8333, 0.069], ["C", 0.1667, 1.0, 0.069], ["C", 0.3333, 0.3333, 0.069], ["C", 0.5, 0.6667, 0.069], ["C", 0.5, 0.1667, 0.069], ["C", 0.6667, 0.5, 0.069], ["C", 0.8333, 0.8333, 0.069], ["C", 0.6667, 1.0, 0.069], ["C", 0.8333, 0.3333, 0.069], ["C", 0.0, 0.6667, 0.069], ["C", 0.0, 0.1667, 0.069], ["Si", 0.1667, 0.5, 0.1106], ["Si", 0.3333, 0.8333, 0.1106], ["Si", 0.1667, 1.0, 0.1106], ["Si", 0.3333, 0.3333, 0.1106], ["Si", 0.5, 0.6667, 0.1106], ["Si", 0.5, 0.1667, 0.1106], ["Si", 0.6667, 0.5, 0.1106], ["Si", 0.8333, 0.8333, 0.1106], ["Si", 0.6667, 1.0, 0.1106], ["Si", 0.8333, 0.3333, 0.1106], ["Si", 0.0, 0.6667, 0.1106], ["Si", 0.0, 0.1667, 0.1106], ["C", 0.1667, 0.6667, 0.1244], ["C", 0.3333, 0.0, 0.1244], ["C", 0.1667, 0.1667, 0.1244], ["C", 0.3333, 0.5, 0.1244], ["C", 0.5, 0.8333, 0.1244], ["C", 0.5, 0.3333, 0.1244], ["C", 0.6667, 0.6667, 0.1244], ["C", 0.8333, 0.0, 0.1244], ["C", 0.6667, 0.1667, 0.1244], ["C", 0.8333, 0.5, 0.1244], ["C", 0.0, 0.8333, 0.1244], ["C", 0.0, 0.3333, 0.1244], ["Si", 0.1667, 0.6667, 0.1658], ["Si", 0.3333, 0.0, 0.1658], ["Si", 0.1667, 0.1667, 0.1658], ["Si", 0.3333, 0.5, 0.1658], ["Si", 0.5, 0.8333, 0.1658], ["Si", 0.5, 0.3333, 0.1658], ["Si", 0.6667, 0.6667, 0.1658], ["Si", 0.8333, 0.0, 0.1658], ["Si", 0.6667, 0.1667, 0.1658], ["Si", 0.8333, 0.5, 0.1658], ["Si", 0.0, 0.8333, 0.1658], ["Si", 0.0, 0.3333, 0.1658], ["C", 1.0, 0.5, 0.1795], ["C", 0.1667, 0.8333, 0.1795], ["C", 0.0, 0.0, 0.1795], ["C", 0.1667, 0.3333, 0.1795], ["C", 0.3333, 0.6667, 0.1795], ["C", 0.3333, 0.1667, 0.1795], ["C", 0.5, 0.5, 0.1795], ["C", 0.6667, 0.8333, 0.1795], ["C", 0.5, 1.0, 0.1795], ["C", 0.6667, 0.3333, 0.1795], ["C", 0.8333, 0.6667, 0.1795], ["C", 0.8333, 0.1667, 0.1795], ["Si", 1.0, 0.5, 0.2211], ["Si", 0.1667, 0.8333, 0.2211], ["Si", 0.0, 0.0, 0.2211], ["Si", 0.1667, 0.3333, 0.2211], ["Si", 0.3333, 0.6667, 0.2211], ["Si", 0.3333, 0.1667, 0.2211], ["Si", 0.5, 0.5, 0.2211], ["Si", 0.6667, 0.8333, 0.2211], ["Si", 0.5, 1.0, 0.2211], ["Si", 0.6667, 0.3333, 0.2211], ["Si", 0.8333, 0.6667, 0.2211], ["Si", 0.8333, 0.1667, 0.2211], ["C", 0.1667, 0.6667, 0.2349], ["C", 0.3333, 0.0, 0.2349], ["C", 0.1667, 0.1667, 0.2349], ["C", 0.3333, 0.5, 0.2349], ["C", 0.5, 0.8333, 0.2349], ["C", 0.5, 0.3333, 0.2349], ["C", 0.6667, 0.6667, 0.2349], ["C", 0.8333, 0.0, 0.2349], ["C", 0.6667, 0.1667, 0.2349], ["C", 0.8333, 0.5, 0.2349], ["C", 0.0, 0.8333, 0.2349], ["C", 0.0, 0.3333, 0.2349], ["H", 0.1667, 0.6667, 0.2584], ["H", 0.3333, 0.0, 0.2584], ["H", 0.1667, 0.1667, 0.2584], ["H", 0.3333, 0.5, 0.2584], ["H", 0.5, 0.8333, 0.2584], ["H", 0.5, 0.3333, 0.2584], ["H", 0.6667, 0.6667, 0.2584], ["H", 0.8333, 0.0, 0.2584], ["H", 0.6667, 0.1667, 0.2584], ["H", 0.8333, 0.5, 0.2584], ["H", 0.0, 0.8333, 0.2584], ["H", 0.0, 0.3333, 0.2584], ["O", 0.1766, 0.6057, 0.8079], ["Mg", 0.0484, 0.9103, 0.8087], ["Mg", 0.8061, 0.4743, 0.6601], ["O", 0.3208, 0.6491, 0.6346], ["Mg", 0.3438, 0.7774, 0.8277], ["Mg", 0.0948, 0.2719, 0.8321], ["O", 0.8384, 0.9318, 0.6952], ["N", 0.7296, 0.5693, 0.7778], ["O", 0.3012, 0.2997, 0.7093], ["Mg", 0.8876, 0.5128, 0.9342], ["Si", 0.0392, 0.4873, 0.8263], ["O", 0.4561, 0.2864, 0.7641], ["O", 0.6705, 0.8347, 0.9653], ["O", 0.6641, 0.3252, 0.6356], ["O", 0.3511, 0.0355, 0.9125], ["O", 0.4591, 0.0271, 0.8359], ["O", 0.5553, 0.9995, 0.7598], ["Si", 0.1743, 0.0139, 0.6503], ["O", 0.35, 0.6842, 0.963], ["Mg", 0.8786, 0.8691, 0.8801], ["Mg", 0.0365, 0.172, 0.9355], ["O", 0.5709, 0.3875, 0.8388], ["Mg", 0.3137, 0.1272, 0.716], ["Mg", 0.8333, 0.2577, 0.7792], ["O", 0.4812, 0.9979, 0.9626], ["O", 0.6098, 0.4263, 0.6853], ["N", 0.2742, 0.5286, 0.6839], ["Si", 0.7668, 0.1768, 0.9269], ["Si", 0.3265, 0.3711, 0.9053], ["O", 0.8615, 0.8773, 0.9218], ["Si", 0.6431, 0.3201, 0.705], ["O", 0.1908, 0.9959, 0.6846], ["O", 0.086, 0.917, 0.8934], ["N", 0.6355, 0.0166, 0.9087], ["Mg", 0.4638, 0.9697, 0.8809], ["N", 0.8019, 0.8029, 0.8118], ["Mg", 0.1804, 0.5136, 0.9465], ["O", 0.1509, 0.3342, 0.9644], ["O", 0.8121, 0.166, 0.9618], ["O", 0.8166, 0.6842, 0.9609], ["Mg", 0.9531, 0.3721, 0.7127], ["O", 0.8459, 0.159, 0.6404], ["Si", 0.191, 0.5009, 0.6513], ["Si", 0.6127, 0.9038, 0.7779], ["Mg", 0.6704, 0.0159, 0.6614], ["O", 0.1837, 0.3431, 0.7578], ["O", 0.4861, 0.4815, 0.9675], ["Mg", 0.4333, 0.0832, 0.7741], ["O", 0.8379, 0.6561, 0.64], ["O", 0.9577, 0.4321, 0.7534], ["N", 0.1232, 0.0829, 0.7421], ["O", 0.7493, 0.204, 0.8607], ["O", 0.2666, 0.9487, 0.7434], ["O", 0.0568, 0.5753, 0.6985], ["O", 0.3625, 0.7683, 0.8714], ["Si", 0.782, 0.7505, 0.7762], ["Mg", 0.454, 0.479, 0.6956], ["O", 0.5032, 0.1575, 0.7026], ["Mg", 0.909, 0.3771, 0.8826], ["O", 0.7818, 0.3221, 0.6897], ["O", 0.3127, 0.7934, 0.6902], ["O", 0.7612, 0.3231, 0.9188], ["O", 0.2966, 0.331, 0.8206], ["Mg", 0.2593, 0.2316, 0.7813], ["Mg", 0.6309, 0.2344, 0.8332], ["O", 0.0119, 0.0757, 0.817], ["N", 0.7985, 0.9754, 0.8578], ["O", 0.0036, 0.774, 0.7193], ["Mg", 0.912, 0.5903, 0.7456], ["Si", 0.7748, 0.0855, 0.8802], ["N", 0.3183, 0.1459, 0.8596], ["Si", 0.1508, 0.2429, 0.7284], ["O", 0.4888, 0.3875, 0.918], ["Mg", 0.1634, 0.5109, 0.7689], ["O", 0.4033, 0.4326, 0.8723], ["Mg", 0.4948, 0.1765, 0.6574], ["N", 0.3224, 0.1615, 0.6377], ["Mg", 0.9719, 0.1193, 0.671], ["Mg", 0.022, 0.7097, 0.8695], ["O", 0.012, 0.023, 0.9647], ["Mg", 0.5171, 0.8227, 0.9349], ["Si", 0.8343, 0.9718, 0.8219], ["O", 0.7008, 0.3916, 0.7371], ["O", 0.9736, 0.8209, 0.7696], ["Si", 0.6887, 0.8438, 0.7146], ["N", 0.0104, 0.9961, 0.6408], ["O", 0.6562, 0.3719, 0.9648], ["O", 0.7566, 0.0342, 0.7973], ["O", 0.5948, 0.6833, 0.6993], ["N", 0.6459, 0.8272, 0.6414], ["O", 0.5972, 0.68, 0.9201], ["N", 0.3705, 0.1804, 0.9635], ["Mg", 0.1253, 0.7874, 0.6851], ["O", 0.6655, 0.2826, 0.7904], ["O", 0.4914, 0.795, 0.7996], ["Si", 0.6288, 0.3906, 0.7698], ["O", 0.2797, 0.6597, 0.7391], ["Si", 0.0903, 0.9126, 0.7416], ["O", 0.8041, 0.663, 0.8715], ["O", 0.0095, 0.5108, 0.9644], ["O", 0.0326, 0.578, 0.9011], ["O", 0.0932, 0.4354, 0.8562], ["Si", 0.3987, 0.3225, 0.8456], ["Mg", 0.4224, 0.9019, 0.7257], ["N", 0.2046, 0.1978, 0.9093], ["O", 0.9806, 0.336, 0.8083], ["Si", 0.2343, 0.0756, 0.8926], ["Si", 0.2966, 0.0131, 0.8341], ["N", 0.7, 0.8306, 0.7539], ["O", 0.283, 0.072, 0.8013], ["N", 0.1564, 0.8484, 0.8377], ["O", 0.1652, 0.8544, 0.638], ["O", 0.0372, 0.5014, 0.6393], ["O", 0.5106, 0.0144, 0.6388], ["O", 0.2743, 0.4849, 0.9131], ["Si", 0.7333, 0.7621, 0.9416], ["Mg", 0.2183, 0.5861, 0.8844], ["Si", 0.5003, 0.3504, 0.9524], ["Mg", 0.0355, 0.8907, 0.938], ["Mg", 0.6108, 0.563, 0.8882], ["Mg", 0.4677, 0.7413, 0.67], ["O", 0.0258, 0.2406, 0.7067], ["O", 0.9177, 0.5259, 0.8379], ["Si", 0.3434, 0.0165, 0.9491], ["Si", 0.2289, 0.6302, 0.7055], ["Mg", 0.7636, 0.5901, 0.8285], ["O", 0.1721, 0.3516, 0.6366], ["Mg", 0.8055, 0.8057, 0.6608], ["N", 0.1872, 0.8729, 0.9607], ["N", 0.9096, 0.1973, 0.9052], ["O", 0.5956, 0.9212, 0.7023]]}, "structure_after_r2scan": {"lattice_angstrom": [[9.228, 5.328, 0.0], [-9.228, 5.328, 0.0], [0.0, 0.0, 45.551]], "sites_fractional": [["Si", 0.0076, 0.4962, 0.6022], ["Si", 0.167, 0.833, 0.6014], ["Si", 0.997, 0.9952, 0.6032], ["Si", 0.1658, 0.3271, 0.6], ["Si", 0.3357, 0.6675, 0.599], ["Si", 0.3298, 0.163, 0.6014], ["Si", 0.5019, 0.4977, 0.5939], ["Si", 0.6612, 0.8302, 0.6051], ["Si", 0.5011, 0.9996, 0.6027], ["Si", 0.6687, 0.3278, 0.6009], ["Si", 0.8366, 0.6611, 0.6037], ["Si", 0.8354, 0.1605, 0.6045], ["C", 0.1671, 0.6658, 0.5878], ["C", 0.3344, 0.998, 0.5875], ["C", 0.164, 0.1625, 0.5873], ["C", 0.3338, 0.4973, 0.5866], ["C", 0.5001, 0.833, 0.5878], ["C", 0.5003, 0.3298, 0.5874], ["C", 0.67, 0.6654, 0.5891], ["C", 0.8313, 0.9947, 0.5891], ["C", 0.6697, 0.1629, 0.5881], ["C", 0.8383, 0.4969, 0.5892], ["C", 0.9983, 0.829, 0.5882], ["C", 0.9997, 0.3287, 0.5881], ["Si", 0.1663, 0.6673, 0.5463], ["Si", 0.3334, 0.9992, 0.5466], ["Si", 0.165, 0.165, 0.5464], ["Si", 0.3331, 0.4993, 0.545], ["Si", 0.5005, 0.8346, 0.5466], ["Si", 0.4996, 0.3319, 0.5455], ["Si", 0.6684, 0.6678, 0.5463], ["Si", 0.8328, 0.9993, 0.5475], ["Si", 0.6679, 0.1654, 0.5469], ["Si", 0.8354, 0.4998, 0.547], ["Si", 0.9994, 0.8326, 0.5469], ["Si", 0.9984, 0.3313, 0.5466], ["C", 0.1667, 0.5, 0.5326], ["C", 0.3333, 0.8333, 0.5326], ["C", 0.1667, 1.0, 0.5326], ["C", 0.3333, 0.3333, 0.5326], ["C", 0.5, 0.6667, 0.5326], ["C", 0.5, 0.1667, 0.5326], ["C", 0.6667, 0.5, 0.5326], ["C", 0.8333, 0.8333, 0.5326], ["C", 0.6667, 1.0, 0.5326], ["C", 0.8333, 0.3333, 0.5326], ["C", 0.0, 0.6667, 0.5326], ["C", 0.0, 0.1667, 0.5326], ["Si", 0.1667, 0.5, 0.4911], ["Si", 0.3333, 0.8333, 0.4911], ["Si", 0.1667, 1.0, 0.4911], ["Si", 0.3333, 0.3333, 0.4911], ["Si", 0.5, 0.6667, 0.4911], ["Si", 0.5, 0.1667, 0.4911], ["Si", 0.6667, 0.5, 0.4911], ["Si", 0.8333, 0.8333, 0.4911], ["Si", 0.6667, 1.0, 0.4911], ["Si", 0.8333, 0.3333, 0.4911], ["Si", 0.0, 0.6667, 0.4911], ["Si", 0.0, 0.1667, 0.4911], ["C", 0.1667, 0.6667, 0.4772], ["C", 0.3333, 0.0, 0.4772], ["C", 0.1667, 0.1667, 0.4772], ["C", 0.3333, 0.5, 0.4772], ["C", 0.5, 0.8333, 0.4772], ["C", 0.5, 0.3333, 0.4772], ["C", 0.6667, 0.6667, 0.4772], ["C", 0.8333, 0.0, 0.4772], ["C", 0.6667, 0.1667, 0.4772], ["C", 0.8333, 0.5, 0.4772], ["C", 0.0, 0.8333, 0.4772], ["C", 0.0, 0.3333, 0.4772], ["Si", 0.1667, 0.6667, 0.4358], ["Si", 0.3333, 0.0, 0.4358], ["Si", 0.1667, 0.1667, 0.4358], ["Si", 0.3333, 0.5, 0.4358], ["Si", 0.5, 0.8333, 0.4358], ["Si", 0.5, 0.3333, 0.4358], ["Si", 0.6667, 0.6667, 0.4358], ["Si", 0.8333, 0.0, 0.4358], ["Si", 0.6667, 0.1667, 0.4358], ["Si", 0.8333, 0.5, 0.4358], ["Si", 0.0, 0.8333, 0.4358], ["Si", 0.0, 0.3333, 0.4358], ["C", 1.0, 0.5, 0.4221], ["C", 0.1667, 0.8333, 0.4221], ["C", 0.0, 0.0, 0.4221], ["C", 0.1667, 0.3333, 0.4221], ["C", 0.3333, 0.6667, 0.4221], ["C", 0.3333, 0.1667, 0.4221], ["C", 0.5, 0.5, 0.4221], ["C", 0.6667, 0.8333, 0.4221], ["C", 0.5, 1.0, 0.4221], ["C", 0.6667, 0.3333, 0.4221], ["C", 0.8333, 0.6667, 0.4221], ["C", 0.8333, 0.1667, 0.4221], ["Si", 1.0, 0.5, 0.3805], ["Si", 0.1667, 0.8333, 0.3805], ["Si", 0.0, 0.0, 0.3805], ["Si", 0.1667, 0.3333, 0.3805], ["Si", 0.3333, 0.6667, 0.3805], ["Si", 0.3333, 0.1667, 0.3805], ["Si", 0.5, 0.5, 0.3805], ["Si", 0.6667, 0.8333, 0.3805], ["Si", 0.5, 1.0, 0.3805], ["Si", 0.6667, 0.3333, 0.3805], ["Si", 0.8333, 0.6667, 0.3805], ["Si", 0.8333, 0.1667, 0.3805], ["C", 0.1667, 0.6667, 0.3667], ["C", 0.3333, 0.0, 0.3667], ["C", 0.1667, 0.1667, 0.3667], ["C", 0.3333, 0.5, 0.3667], ["C", 0.5, 0.8333, 0.3667], ["C", 0.5, 0.3333, 0.3667], ["C", 0.6667, 0.6667, 0.3667], ["C", 0.8333, 0.0, 0.3667], ["C", 0.6667, 0.1667, 0.3667], ["C", 0.8333, 0.5, 0.3667], ["C", 0.0, 0.8333, 0.3667], ["C", 0.0, 0.3333, 0.3667], ["H", 0.1667, 0.6667, 0.3432], ["H", 0.3333, 0.0, 0.3432], ["H", 0.1667, 0.1667, 0.3432], ["H", 0.3333, 0.5, 0.3432], ["H", 0.5, 0.8333, 0.3432], ["H", 0.5, 0.3333, 0.3432], ["H", 0.6667, 0.6667, 0.3432], ["H", 0.8333, 0.0, 0.3432], ["H", 0.6667, 0.1667, 0.3432], ["H", 0.8333, 0.5, 0.3432], ["H", 0.0, 0.8333, 0.3432], ["H", 0.0, 0.3333, 0.3432], ["Si", 0.0015, 0.5034, 0.0002], ["Si", 0.1689, 0.8391, 0.9982], ["Si", 0.003, 0.0063, 0.9997], ["Si", 0.1621, 0.3329, 0.9996], ["Si", 0.3357, 0.6717, 0.9985], ["Si", 0.3363, 0.1687, 0.0015], ["Si", 0.4938, 0.4987, 0.0029], ["Si", 0.6677, 0.8362, 0.0014], ["Si", 0.4975, 0.0019, 0.0], ["Si", 0.6659, 0.3412, 0.001], ["Si", 0.8301, 0.6709, 0.9997], ["Si", 0.8285, 0.1682, 0.9983], ["C", 0.1686, 0.6712, 0.0129], ["C", 0.3333, 0.001, 0.0148], ["C", 0.1691, 0.1703, 0.0139], ["C", 0.3292, 0.5025, 0.0138], ["C", 0.5016, 0.8374, 0.0132], ["C", 0.4999, 0.3357, 0.016], ["C", 0.6643, 0.6678, 0.0141], ["C", 0.8336, 0.0043, 0.0133], ["C", 0.6644, 0.1707, 0.0125], ["C", 0.8344, 0.5057, 0.0131], ["C", 0.9987, 0.8351, 0.0127], ["C", 0.9953, 0.333, 0.0135], ["Si", 0.1674, 0.6677, 0.0546], ["Si", 0.3331, 0.9997, 0.0555], ["Si", 0.1672, 0.1674, 0.0552], ["Si", 0.3317, 0.5002, 0.0552], ["Si", 0.4998, 0.8339, 0.0551], ["Si", 0.4996, 0.333, 0.0563], ["Si", 0.6667, 0.6669, 0.0556], ["Si", 0.8337, 0.0013, 0.055], ["Si", 0.6662, 0.1673, 0.0548], ["Si", 0.8338, 0.5014, 0.0551], ["Si", 0.9999, 0.8332, 0.0547], ["Si", 0.9989, 0.3327, 0.0549], ["C", 0.1667, 0.5, 0.069], ["C", 0.3333, 0.8333, 0.069], ["C", 0.1667, 1.0, 0.069], ["C", 0.3333, 0.3333, 0.069], ["C", 0.5, 0.6667, 0.069], ["C", 0.5, 0.1667, 0.069], ["C", 0.6667, 0.5, 0.069], ["C", 0.8333, 0.8333, 0.069], ["C", 0.6667, 1.0, 0.069], ["C", 0.8333, 0.3333, 0.069], ["C", 0.0, 0.6667, 0.069], ["C", 0.0, 0.1667, 0.069], ["Si", 0.1667, 0.5, 0.1106], ["Si", 0.3333, 0.8333, 0.1106], ["Si", 0.1667, 1.0, 0.1106], ["Si", 0.3333, 0.3333, 0.1106], ["Si", 0.5, 0.6667, 0.1106], ["Si", 0.5, 0.1667, 0.1106], ["Si", 0.6667, 0.5, 0.1106], ["Si", 0.8333, 0.8333, 0.1106], ["Si", 0.6667, 1.0, 0.1106], ["Si", 0.8333, 0.3333, 0.1106], ["Si", 0.0, 0.6667, 0.1106], ["Si", 0.0, 0.1667, 0.1106], ["C", 0.1667, 0.6667, 0.1244], ["C", 0.3333, 0.0, 0.1244], ["C", 0.1667, 0.1667, 0.1244], ["C", 0.3333, 0.5, 0.1244], ["C", 0.5, 0.8333, 0.1244], ["C", 0.5, 0.3333, 0.1244], ["C", 0.6667, 0.6667, 0.1244], ["C", 0.8333, 0.0, 0.1244], ["C", 0.6667, 0.1667, 0.1244], ["C", 0.8333, 0.5, 0.1244], ["C", 0.0, 0.8333, 0.1244], ["C", 0.0, 0.3333, 0.1244], ["Si", 0.1667, 0.6667, 0.1658], ["Si", 0.3333, 0.0, 0.1658], ["Si", 0.1667, 0.1667, 0.1658], ["Si", 0.3333, 0.5, 0.1658], ["Si", 0.5, 0.8333, 0.1658], ["Si", 0.5, 0.3333, 0.1658], ["Si", 0.6667, 0.6667, 0.1658], ["Si", 0.8333, 0.0, 0.1658], ["Si", 0.6667, 0.1667, 0.1658], ["Si", 0.8333, 0.5, 0.1658], ["Si", 0.0, 0.8333, 0.1658], ["Si", 0.0, 0.3333, 0.1658], ["C", 1.0, 0.5, 0.1795], ["C", 0.1667, 0.8333, 0.1795], ["C", 0.0, 0.0, 0.1795], ["C", 0.1667, 0.3333, 0.1795], ["C", 0.3333, 0.6667, 0.1795], ["C", 0.3333, 0.1667, 0.1795], ["C", 0.5, 0.5, 0.1795], ["C", 0.6667, 0.8333, 0.1795], ["C", 0.5, 1.0, 0.1795], ["C", 0.6667, 0.3333, 0.1795], ["C", 0.8333, 0.6667, 0.1795], ["C", 0.8333, 0.1667, 0.1795], ["Si", 1.0, 0.5, 0.2211], ["Si", 0.1667, 0.8333, 0.2211], ["Si", 0.0, 0.0, 0.2211], ["Si", 0.1667, 0.3333, 0.2211], ["Si", 0.3333, 0.6667, 0.2211], ["Si", 0.3333, 0.1667, 0.2211], ["Si", 0.5, 0.5, 0.2211], ["Si", 0.6667, 0.8333, 0.2211], ["Si", 0.5, 1.0, 0.2211], ["Si", 0.6667, 0.3333, 0.2211], ["Si", 0.8333, 0.6667, 0.2211], ["Si", 0.8333, 0.1667, 0.2211], ["C", 0.1667, 0.6667, 0.2349], ["C", 0.3333, 0.0, 0.2349], ["C", 0.1667, 0.1667, 0.2349], ["C", 0.3333, 0.5, 0.2349], ["C", 0.5, 0.8333, 0.2349], ["C", 0.5, 0.3333, 0.2349], ["C", 0.6667, 0.6667, 0.2349], ["C", 0.8333, 0.0, 0.2349], ["C", 0.6667, 0.1667, 0.2349], ["C", 0.8333, 0.5, 0.2349], ["C", 0.0, 0.8333, 0.2349], ["C", 0.0, 0.3333, 0.2349], ["H", 0.1667, 0.6667, 0.2584], ["H", 0.3333, 0.0, 0.2584], ["H", 0.1667, 0.1667, 0.2584], ["H", 0.3333, 0.5, 0.2584], ["H", 0.5, 0.8333, 0.2584], ["H", 0.5, 0.3333, 0.2584], ["H", 0.6667, 0.6667, 0.2584], ["H", 0.8333, 0.0, 0.2584], ["H", 0.6667, 0.1667, 0.2584], ["H", 0.8333, 0.5, 0.2584], ["H", 0.0, 0.8333, 0.2584], ["H", 0.0, 0.3333, 0.2584], ["O", 0.1736, 0.5862, 0.8084], ["Mg", 0.0443, 0.8878, 0.809], ["Mg", 0.7971, 0.4673, 0.6613], ["O", 0.3211, 0.6434, 0.6347], ["Mg", 0.3443, 0.7583, 0.8282], ["Mg", 0.0921, 0.2507, 0.8323], ["O", 0.8368, 0.9204, 0.6957], ["N", 0.7254, 0.5477, 0.7781], ["O", 0.2964, 0.283, 0.7102], ["Mg", 0.8778, 0.4912, 0.9343], ["Si", 0.0366, 0.4663, 0.8268], ["O", 0.4519, 0.2638, 0.7646], ["O", 0.6681, 0.8265, 0.9648], ["O", 0.6592, 0.3222, 0.6358], ["O", 0.3537, 0.0264, 0.9129], ["O", 0.4535, 0.0054, 0.8361], ["O", 0.5466, 0.9742, 0.7609], ["Si", 0.1722, 0.0061, 0.6506], ["O", 0.3448, 0.6753, 0.9626], ["Mg", 0.8839, 0.8537, 0.8799], ["Mg", 0.0388, 0.165, 0.9355], ["O", 0.5684, 0.3659, 0.8386], ["Mg", 0.3104, 0.1108, 0.7169], ["Mg", 0.8333, 0.24, 0.7794], ["O", 0.4817, 0.994, 0.9631], ["O", 0.6058, 0.4127, 0.6868], ["N", 0.2752, 0.5171, 0.6836], ["Si", 0.7621, 0.1588, 0.927], ["Si", 0.3275, 0.3582, 0.9052], ["O", 0.8605, 0.8658, 0.9214], ["Si", 0.6391, 0.3033, 0.7055], ["O", 0.1878, 0.9837, 0.6848], ["O", 0.0878, 0.9026, 0.8946], ["N", 0.6334, 0.9978, 0.9089], ["Mg", 0.4626, 0.9534, 0.8811], ["N", 0.7994, 0.7829, 0.8121], ["Mg", 0.1729, 0.5066, 0.9452], ["O", 0.1471, 0.3295, 0.9643], ["O", 0.8089, 0.1569, 0.9622], ["O", 0.8161, 0.6795, 0.9616], ["Mg", 0.9487, 0.3582, 0.7132], ["O", 0.8434, 0.153, 0.6405], ["Si", 0.191, 0.4947, 0.6512], ["Si", 0.609, 0.8817, 0.7786], ["Mg", 0.6663, 0.0078, 0.6617], ["O", 0.1796, 0.3242, 0.7588], ["O", 0.4849, 0.4744, 0.9674], ["Mg", 0.4264, 0.06, 0.7748], ["O", 0.8339, 0.649, 0.64], ["O", 0.9574, 0.418, 0.7541], ["N", 0.1173, 0.0639, 0.7428], ["O", 0.7461, 0.1826, 0.8607], ["O", 0.2607, 0.929, 0.7435], ["O", 0.0555, 0.5596, 0.6985], ["O", 0.3627, 0.7508, 0.8722], ["Si", 0.7771, 0.7289, 0.7766], ["Mg", 0.449, 0.4645, 0.6969], ["O", 0.4992, 0.1417, 0.7025], ["Mg", 0.9057, 0.3574, 0.8824], ["O", 0.778, 0.3087, 0.6895], ["O", 0.31, 0.7797, 0.6903], ["O", 0.7535, 0.3033, 0.9186], ["O", 0.2946, 0.3125, 0.8207], ["Mg", 0.2532, 0.2091, 0.7818], ["Mg", 0.628, 0.2119, 0.8332], ["O", 0.0092, 0.0553, 0.817], ["N", 0.7988, 0.9568, 0.8582], ["O", 0.9987, 0.7565, 0.7188], ["Mg", 0.9087, 0.575, 0.7469], ["Si", 0.7728, 0.066, 0.8805], ["N", 0.3151, 0.1278, 0.8598], ["Si", 0.1458, 0.225, 0.7292], ["O", 0.4902, 0.3768, 0.9181], ["Mg", 0.1642, 0.4955, 0.7691], ["O", 0.4037, 0.4168, 0.8721], ["Mg", 0.4918, 0.169, 0.6575], ["N", 0.3196, 0.1548, 0.6381], ["Mg", 0.9689, 0.1091, 0.6715], ["Mg", 0.021, 0.6888, 0.8706], ["O", 0.01, 0.0153, 0.9647], ["Mg", 0.5105, 0.8012, 0.9336], ["Si", 0.8318, 0.952, 0.8221], ["O", 0.6974, 0.3682, 0.7379], ["O", 0.969, 0.7973, 0.7695], ["Si", 0.687, 0.8291, 0.7149], ["N", 0.0088, 0.9894, 0.641], ["O", 0.6593, 0.3699, 0.9647], ["O", 0.7528, 0.013, 0.7976], ["O", 0.5947, 0.6699, 0.6988], ["N", 0.6451, 0.8215, 0.6415], ["O", 0.5969, 0.6666, 0.9203], ["N", 0.3726, 0.1755, 0.9637], ["Mg", 0.1238, 0.7747, 0.6848], ["O", 0.6629, 0.2611, 0.7907], ["O", 0.4908, 0.7707, 0.8005], ["Si", 0.6246, 0.3682, 0.7704], ["O", 0.2796, 0.644, 0.7389], ["Si", 0.0848, 0.8937, 0.7416], ["O", 0.8049, 0.6449, 0.8723], ["O", 0.0052, 0.505, 0.9646], ["O", 0.0331, 0.5554, 0.9024], ["O", 0.093, 0.4156, 0.8565], ["Si", 0.397, 0.304, 0.8456], ["Mg", 0.417, 0.8807, 0.7266], ["N", 0.2044, 0.1855, 0.9092], ["O", 0.9764, 0.3147, 0.809], ["Si", 0.2346, 0.0619, 0.8931], ["Si", 0.2905, 0.9915, 0.8346], ["N", 0.696, 0.8108, 0.7542], ["O", 0.2757, 0.048, 0.8017], ["N", 0.1503, 0.8271, 0.8387], ["O", 0.1637, 0.848, 0.6378], ["O", 0.0391, 0.4975, 0.6391], ["O", 0.5095, 0.0099, 0.6386], ["O", 0.2776, 0.4733, 0.9134], ["Si", 0.733, 0.7538, 0.9416], ["Mg", 0.2178, 0.5668, 0.884], ["Si", 0.5013, 0.3442, 0.9526], ["Mg", 0.0332, 0.8804, 0.9387], ["Mg", 0.6111, 0.5502, 0.8883], ["Mg", 0.4691, 0.7295, 0.6704], ["O", 0.0225, 0.2267, 0.7076], ["O", 0.9151, 0.5034, 0.8392], ["Si", 0.3445, 0.011, 0.9495], ["Si", 0.2274, 0.6158, 0.7054], ["Mg", 0.7628, 0.5695, 0.8291], ["O", 0.1728, 0.3473, 0.6361], ["Mg", 0.804, 0.7988, 0.6607], ["N", 0.1878, 0.8694, 0.9611], ["N", 0.9059, 0.1807, 0.9055], ["O", 0.5929, 0.9063, 0.7031]]}, "definitions": "The barrier for holes is the channel's valence edge less the insulator's, and that for electrons is the insulator's conduction edge less the channel's. By our own rule, the glass's valence edge passes over one filled level for every 20 anions, which in oxides usually puts it 0.2 to 0.7 eV under the highest, and with nitrogen can put it further. Its conduction edge passes over up to as many empty levels that are spread over fewer than ten atoms.", "run_times": ["r²SCAN and HSE06 on the channel's crystal (8 atoms): 8 s on 16 vCPUs (Intel Xeon).", "melt, quench and vibrations of the glass with PET-MAD, 6 runs (125 atoms): 2,626 to 3,524 s each on 4 vCPUs (AMD EPYC).", "r²SCAN relaxation of the glass in the DFT code, 6 runs (125 atoms): 134 to 455 s each on 16 vCPUs (AMD EPYC, Intel Xeon).", "levels of the glass in the DFT code, once with HSE06 and twice with dielectric-dependent PBE0, 6 runs (125 atoms): 234 to 472 s each on 16 vCPUs (AMD EPYC, Intel Xeon).", "melt and quench of the insulator on the channel with PET-MAD, 10 runs (299 atoms): 787 to 2,146 s each on 16 vCPUs (AMD EPYC, Intel Xeon).", "r²SCAN relaxation of the stack in the DFT code, 10 runs (395 atoms): 208 to 486 s each on 16 vCPUs (Intel Xeon)."]}